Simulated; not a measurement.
{"formula": "AuZn2Sn4", "space_group": "R-3m", "property": "electric field gradients and quadrupole couplings", "method": {"name": "r²SCAN", "program": "dft", "known_error": "These runs use's own PAW data, which differ from the ground state's."}, "notes": ["The gradients are for atoms at rest. Vzz is the tensor's principal value of largest size. A coupling is the size of eQVzz/h, for the isotope's tabulated quadrupole moment Q (Stone, IAEA, INDC(NDS)-0833, 2021). A site's number counts its element's sites in the structure's order.", "Spin–orbit coupling is left out, which can move the gradients at and beside Au and Sn. In our tests it moved some heavy elements' by next to nothing, and Bi's in Bi₂Se₃ by over half.", "The remaining notes are on the crystal's structure and ground state.", "r²SCAN puts grey tin, the reference for Sn, about 0.1 eV per atom too far below white tin, the metal (against the real difference in Mehl et al., arXiv:2010.07168). So a metal's formation energy can be about 0.1 eV too high for each Sn atom, as our fit to measured intermetallics also finds, with a wide scatter. That changes its energy above the hull only where elemental Sn is a competing phase."], "caution": "Some of these results are doubtful; see the notes after them.", "structure": {"cell": {"a": 4.526, "c": 27.798}, "sites": [["Au", "3a", 0, 0, 0], ["Zn", "6c", 0, 0, 0.0948], ["Sn", "6c", 0, 0, 0.1981], ["Sn", "6c", 0, 0, 0.3759]], "relaxed_in": "r²SCAN", "starting_structure": "a calculated one from the Alexandria database"}, "values": {"sites": {"Au": {"Vzz_1e21_V_per_m2": 0.41, "asymmetry": 0.0, "Vzz_axis": "along c (towards a neighbouring Zn)", "isotope": "197Au", "quadrupole_coupling_size_MHz": 5.46, "highest_NQR_line_MHz": 2.73}, "Zn": {"Vzz_1e21_V_per_m2": -2.94, "asymmetry": 0.0, "isotope": "67Zn", "quadrupole_coupling_size_MHz": 8.66, "highest_NQR_line_MHz": 2.6}, "Sn1": {"Vzz_1e21_V_per_m2": 2.91, "asymmetry": 0.0}, "Sn2": {"Vzz_1e21_V_per_m2": 1.9, "asymmetry": 0.0}}}, "ground_state": {"method": "r²SCAN", "program": "dft", "energy_above_hull_meV_per_atom": 121, "magnetic_order": "none"}, "notes_on_the_results": {"notes": ["By Löwdin's projections in the DFT code, Au's d orbitals hold 9.61 electrons, and dxy + dx²−y² − (dxz + dyz)/2 − dz² is −0.02, with z along the axis of Vzz. These counts move charge from anions to cations, so they compare only between sites with like neighbours, and to about 0.03 electron. A positive imbalance makes Vzz more positive, but uneven p orbitals, which aren't counted, often outweigh it.", "The gradient at Au is less sure than the known error says. Those of linear gold(I) were 11 to 38% too small, and those of square-planar gold(III) up to 1.9 mm/s off, most of all where the measured one is near zero.", "At Zn, Sn1 and Sn2, a coarser mesh of k-points may change the gradient by up to a quarter, or by 0.04 × 10²¹ V/m² where it is small."]}, "run_times": {"this_property": ["r²SCAN single point with electric field gradients (7 atoms, 2,700 k-points): 81 s on 4 vCPUs (Intel Xeon).", "r²SCAN single point with electric field gradients on a coarser k-mesh as a check (7 atoms, 1,372 k-points): 38 s on 4 vCPUs (Intel Xeon).", "r²SCAN single point (7 atoms, 578 k-points): 27 s on 4 vCPUs (Intel Xeon).", "Together these used 9.7 vCPU-minutes."]}}